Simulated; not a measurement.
{"formula": "NaBiWMoO8", "space_group": "I-4", "property": "refractive index and optical absorption", "method": {"name": "r²SCAN with spin–orbit coupling, by independent particles, with the shift that would give HSE06's gap without the coupling, and without excitons, local fields or phonons", "program": "dft", "known_error": "In our tests it missed 15 measured gaps of compounds of Tl, Pb or Bi by 0.4 eV on average, mostly too low, and eight refractive indices were 4% too high."}, "notes": ["Each transition is smeared by 0.1 eV, which limits how well an onset is placed.", "The onsets share the error of HSE06's gap. In our tests on 25 oxides of early transition metals to which it gave 2 to 4 eV, HSE06 missed the measured gap, mostly an edge of absorption, by 0.4 eV on average, and was usually too wide.", "The remaining notes are on the crystal's structure and ground state.", "With spin–orbit coupling a gap in r²SCAN is usually too narrow, so it needn't be nearer the real one than the gap without."], "structure": {"cell": {"a": 5.268, "c": 11.432}, "sites": [["Na", "2a", 0, 0, 0], ["Bi", "2c", 0, 0.5, 0.25], ["W", "2b", 0, 0, 0.5], ["Mo", "2d", 0, 0.5, 0.75], ["O", "8g", 0.148, 0.2399, 0.4128], ["O", "8g", 0.1559, 0.7392, 0.833]], "relaxed_in": "r²SCAN", "starting_structure": "a calculated one from the Open Quantum Materials Database"}, "values": {"refractive_index_at_long_wavelengths": 2.22, "electronic_permittivity": 4.95, "refractive_index_at_589_nm": 2.31, "refractive_index_at_589_nm_by_polarisation": {"across c": 2.36, "along c": 2.22}, "birefringence_at_long_wavelengths": 0.104, "birefringence_at_589_nm": 0.132, "abbe_number": 18, "onset_of_direct_absorption_at_1_per_μm_eV": 3.93, "onset_above_band_gap_eV": 0.53, "onset_of_direct_absorption_at_10_per_μm_eV": 3.95, "direct_absorption_at_589_nm_per_μm": 0, "efficiency_of_an_ideal_solar_cell_0.5_μm_thick_by_direct_absorption_percent": 0.0}, "ground_state": {"method": "r²SCAN", "program": "dft", "energy_above_hull_meV_per_atom": 0, "magnetic_order": "none"}, "notes_on_the_results": {"notes": ["Every transition is moved up by 0.84 eV, which without the coupling would make the least direct gap 4.28 eV, as in HSE06. The coupling narrows r²SCAN's least direct gap by 0.35 eV, to 3.09 eV, which the shift makes 3.93 eV. It narrows r²SCAN's band gap by 0.33 eV, and the same change turns the 3.74 eV in HSE06 into 3.41 eV.", "Up to 11 eV, the mean ε₂, smoothed by 0.1 eV, has peaks of 3.9 at 4.2 eV, 5.8 at 5.6 eV, 5.7 at 6.4 eV and 6.1 at 9.0 eV.", "Without the coupling, by the same functional and shift, absorption would reach 1 per μm at 4.28 eV, which is 0.54 eV above its band gap of 3.74 eV; the index at 589 nm would be 2.27; the Abbe number would be 21.4; a film's efficiency would be 0.0%.", "The remaining notes are on the crystal's structure and ground state.", "Without spin–orbit coupling, a wide gap in r²SCAN of an oxide of Bi is typically within about 10% of the measured edge of absorption."]}, "run_times": {"this_property": ["r²SCAN single point (12 atoms, 75 k-points): 10 s on 4 vCPUs (Intel Xeon).", "HSE06 single point with band energies (12 atoms, 75 k-points, bands at 5 k-points): 21 s on 16 vCPUs (Intel Xeon).", "r²SCAN+SOC single point with band energies (12 atoms, 75 k-points, with a search for the band edges over many further k-points): 27 s on 16 vCPUs (Intel Xeon).", "r²SCAN+SOC single point with independent-particle optics (12 atoms, 5×5×5 k-mesh, 20×20×20 k-mesh for the optics, 192 bands): 21 min on 16 vCPUs (Intel Xeon).", "r²SCAN single point with independent-particle optics (12 atoms, 5×5×5 k-mesh, 20×20×20 k-mesh for the optics, 96 bands): 1.9 min on 16 vCPUs (Intel Xeon).", "r²SCAN single point with independent-particle optics (12 atoms, 128 k-points, 96 bands, k·p interpolation between the k-points): 65 s on 4 vCPUs (Intel Xeon).", "Together these used 6.4 vCPU-hours."]}}